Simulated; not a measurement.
{"fragment": "NH2NH", "formula": "H3N2", "covered_by": "chd*, 2 in the cell, or 1.3 a nm²", "abbreviations": {"chd": "1,3-cyclohexadiene, C6H8"}, "face": "Ru(0001)", "about": "Part of a network of reactions for the thermal atomic layer deposition of Ru on itself. The slab was cut from the crystal at rev-vdW-DF2's lattice (a = 2.711, c = 4.276 Å), and is 6.4 Å thick, with its lowest 50% of atoms held. In rev-vdW-DF2's tests of this slab with Cl, CO and an adatom, a finer k-mesh than the energies' moved an energy of adsorption by up to 0.01 eV (0.5%), a wider cell (where the site was the same) by 0.01 eV (0.6%), and more held layers by 0.07 eV (3.3%), where the percentages are of those energies' mean size.", "method": "Plane-wave PAW DFT in our DFT code. rev-vdW-DF2 made the structures and vibrations, from starts that learned potentials proposed, and r²SCAN+rVV10, optB88-vdW and RPBE are single points on those structures. optB88-vdW is close kin to rev-vdW-DF2, so their agreement shows little. RPBE has no dispersion, so it binds large fragments too weakly, to the slab and to each other. A star marks what is adsorbed. Energies are electronic, with no zero-point energy unless they say so. PET-MAD ran with D3 dispersion. The slab is Ru100, with its lowest 50 atoms held, in a cell of 1.59 nm² by 22.5 Å, with a dipole correction. Its k-mesh is 2×2 shifted for structures and 3×3 shifted for energies, which are extrapolated from a Gaussian smearing of 0.2 eV. Each energy had a search for lower electronic states. rev-vdW-DF2's also tested for a magnet, and the other methods have spin only where it found one. In a bond or a structure the slab's atoms are marked (s) and the layer's (l), and z is from the slab's highest atom under the layer alone. Atoms count as bonded within 1.22 times the sum of their covalent radii plus 0.1 Å, and hollows of different stacking aren't told apart. Wavenumbers are with the slab held still, so by the reduced mass the stretch of a bond to one of its atoms is too low, by up to about half where that atom is much the lighter. The layer is held still too, so the stretch of a heavy atom's bond to one of its light atoms can be several times too low. The layer's copies are spectators, and whatever the equation names is added to them. Every structure has that same count, which stay whole on the slab but are arranged anew, and its energy is taken against the layer alone, as its own search arranged it, which needn't be the lowest way. What is added can squeeze the spectators into the rest of a small cell, which can cost more than on a wide face at this coverage. Only a metal atom that is added, bare or in a complex, may bond to spectators, and not if one of its ligands is their like. Any other bond to one counts as another species, and so as another step. Whether such a layer would form, or last at a process's temperature, isn't tested here.", "the_layer_alone_in_rev-vdW-DF2": {"copies_by_their_bonds": {"C to 1 Ru (×3); C to 2 Ru; H to 1 Ru": 2}}, "known_errors": ["Against 9 binding energies of H, O and small molecules on Ru, Rh and Ir, derived from measurements, the mean absolute error was 0.33 eV (29% of the mean size) in rev-vdW-DF2, 0.49 (43%) in r²SCAN+rVV10, 0.33 (29%) in optB88-vdW and 0.29 (25%) in RPBE. In rev-vdW-DF2, all of them were too strong. RPBE's error is mostly that of NH₃ and two alkanes, which it binds too weakly or not at all. In rev-vdW-DF2, 7 differences between them of over 0.2 eV (0.61 on average) were 25% off, and 100% had the right sign. So rev-vdW-DF2 missed our pass mark (0.2 eV and 25%, with differences under 50% off and 85% right in sign). Trends between faces are barely tested. No measured case had a halogen, a precursor or a large ligand, or was on Mo or a compound.", "That check is of clean faces. Among spectators only two values were checked, water's binding among O on Ru and CO's barrier to burning among O on Rh (with 0.44 of a layer, against the measured 0.5), and the mean absolute error was 0.18 eV (20% of the mean size) in rev-vdW-DF2, 0.33 (37%) in r²SCAN+rVV10, 0.18 (21%) in optB88-vdW and 0.27 (30%) in RPBE. These are too few for a pass.", "A lower arrangement may exist. A fragment that is no step's reactant has seldom had such a start.", "Of 161 random states and tops on covered faces, a search twice as long from another seed found one lower by over 0.1 eV for 29 (18%), by 1.12 eV at most, and only a higher one for 25. It found one for 1 of the 2 that had none.", "In 14 random cases with no spin in the narrower cells, VASP's r²SCAN+rVV10 gave the saddles' heights over their two ends within 0.008 eV of this program's on average (1.0% of their mean size), and 0.04 eV at worst."], "search": "The learned potential PET-MAD relaxed 73 starts, and then 32 changes to the lowest. Some were set aside, as it bonded to a spectator (2 starts). Another learned potential relaxed the lowest again. DFT relaxed 4 of the proposed structures.", "reaction": "2 NH3(g) → NH2NH* + 1.5 H2(g)", "its_energy_eV": {"covered": {"rev-vdW-DF2": 0.29, "r²SCAN+rVV10": 0.32, "optB88-vdW": 0.32, "RPBE": 1.32, "range": "1.03 eV, 183% of their mean size (0.03 eV without RPBE)", "signs": "agree"}, "clean": {"rev-vdW-DF2": 0.04, "r²SCAN+rVV10": 0.05, "optB88-vdW": 0.08, "RPBE": 1.09}}, "rise_from_the_clean_face_eV": {"rev-vdW-DF2": 0.25, "r²SCAN+rVV10": 0.27, "optB88-vdW": 0.24, "RPBE": 0.23, "range": "0.04 eV, 16% of their mean size (0.03 eV without RPBE)", "signs": "agree"}, "in_rev-vdW-DF2": {"bonded": "N to 2 Ru; N to 1 Ru", "bonded_on_the_clean_face": "N to 2 Ru; N to 1 Ru", "bonds_to_the_slab_Å": {"N1–Ru(s)": [2.11, 2.11], "N3–Ru(s)": [2.17]}, "own_bonds_Å": {"N1–H2": 1.03, "N1–N3": 1.45, "N3–H4": 1.03, "N3–H5": 1.03}, "bader_charge_e": -0.3, "bader_charges_e": {"N1": -0.71, "H2": 0.36, "N3": -0.69, "H4": 0.37, "H5": 0.37}, "work_function_eV": {"the_layer_alone": 4.05, "with_it": 3.59}, "wavenumbers_cm-1": "191 227 346 381 473 596 682 874 1014 1184 1280 1534 3245 3311 3347", "to_the_nearest_spectators_Å": ["H5–H(l) 2.90", "H4–H(l) 4.24"], "structure_Å": "N1 0.00 0.00 1.54; H2 0.54 0.31 2.36; N3 -1.21 -0.70 1.94; H4 -0.98 -1.57 2.46; H5 -1.84 -0.10 2.48; Ru(s) 0.88 -1.03 -0.07; Ru(s) -0.47 1.29 -0.06; Ru(s) -1.89 -1.07 -0.09; H(l) -4.04 1.75 2.89; H(l) -4.61 -3.74 2.40"}, "notes": ["Some of the clean face's values are from a cell of another width."], "run_times": ["a search for a fragment's layers with the learned potential PET-MAD (226 atoms): 4,389 s on 16 vCPUs (AMD EPYC).", "anneals by molecular dynamics, and relaxations with a learned potential, and not DFT (128 atoms): 90 s on one shared H100.", "relaxations with a learned potential, and not DFT, 2 runs (128 to 133 atoms): 2 s each on one shared H100.", "rev-vdW-DF2 relaxation of a slab in our DFT code, 9 runs (128 to 133 atoms): 209 to 510 s each on 16 vCPUs (AMD EPYC, Intel Xeon).", "rev-vdW-DF2 single point on a slab in our DFT code, with a search for lower electronic states, 4 runs (128 to 133 atoms): 69 to 1,173 s each on 16 vCPUs (AMD EPYC).", "a search for a fragment's poses with the learned potential PET-MAD (105 atoms): 155 s on 16 vCPUs (AMD EPYC).", "a search for a fragment's poses among spectators with the learned potential PET-MAD (133 atoms): 548 s on 16 vCPUs (AMD EPYC).", "r²SCAN+rVV10 single point on a slab in our DFT code, with a search for lower electronic states, 2 runs (128 to 133 atoms): 467 to 766 s each on 16 vCPUs (Intel Xeon).", "optB88-vdW single point on a slab in our DFT code, with a search for lower electronic states, 2 runs (128 to 133 atoms): 107 to 148 s each on 16 vCPUs (AMD EPYC).", "RPBE single point on a slab in our DFT code, with a search for lower electronic states, 2 runs (128 to 133 atoms): 128 to 175 s each on 16 vCPUs (Intel Xeon).", "rev-vdW-DF2 force constants of an adsorbate by finite differences in our DFT code (133 atoms): 1,475 s on 16 vCPUs (AMD EPYC)."]}